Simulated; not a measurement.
{"title": "A matched pair for the selective deposition of SiO₂: SiH(NMe₂)₃, with aniline as the inhibitor, on W(110) and on Si₃N₄", "precursor": "SiH(NMe₂)₃ [tris(dimethylamino)silane]", "inhibitor": "aniline", "co-reactant": "H₂O [water]", "series": ["Selective deposition: each precursor, after aniline, on two surfaces. The first is bare W(110), and the second is amorphous Si₃N₄ with 4.3 NH₂ and 4.3 NH per nm²"], "method": "Plane-wave PAW DFT, on periodic slabs. Learned potentials quenched any glass and proposed the poses and paths, and r²SCAN+rVV10 refined the lowest, so it gives the structures, bond lengths and charges. The other functionals' energies are single points on those structures, with hybrids only where the slab has a gap. A lower pose or path may exist, and only a few sorts of first reaction were searched. On a layer those were up to three sorts at what is left of the surface, and one attack on the inhibitor.", "known_errors": "Such calculations failed our test of whether they predict a measured selectivity. A kinetic rule, which we fixed beforehand, turned their energies into a call of growth on one surface, on the other, or with no selectivity. It was right for 22 of 50 published cases (44%), where always saying “no selectivity” is right for 25. Of the 25 selective cases it got 6 and had 3 backwards, and it called 9 of the other 25 selective. Where all the functionals agreed it was right for 19 of 38. On 24 further cases it got 11, as does that same guess. This tests the slabs, the energies and that rule together, and says nothing of any one energy's accuracy. The simpler comparisons of rates that are given here weren't tested themselves, and neither they nor the methods' agreement should be read as a forecast of whether or where a film grows. Each surface is one small, ideal patch, which is taken to stay as it is. A rate is that of the most reactive site that was found, however scarce, so a face with few such sites can seem as reactive as one with many. Steps, grain boundaries, dirt, later reactions, the precursor's decomposition in the gas and the growth of nuclei are left out, so a ratio of first steps' rates isn't a film's selectivity. This method's transition states missed our check against measurements: r²SCAN+rVV10 put 18 of 19, mostly of small molecules on silicon and metals, lower against the gas than experiments do, and was off by 0.38 eV on average (76% of their mean size, or 3.7 decades in a rate at 250 °C), and rev-vdW-DF2 by 0.30 eV (59%). A second check judged r²SCAN+rVV10's mean errors by pass marks that we fixed beforehand. Its measurements are mostly of small molecules, and its desorptions mostly of weakly bound ones, near 200 K. The 55 free-energy barriers to desorption from metals were 22% off, mostly too high, which passes, but is no better than guessing one value for all (rev-vdW-DF2 was 30% off, mostly too low, and misses). Without Au and Ag r²SCAN+rVV10's error is 32%, which would miss. The 31 on bare oxides and graphite were 18% off, which passes (rev-vdW-DF2 was 29% off, and misses). The 20 prefactors of desorption were 1.5 decades off, mostly too high, which only just passes, but is no better than guessing one value for all. The 16 free-energy barriers to a first reaction on metals were 26% off, mostly too low, which misses (rev-vdW-DF2 was 26% off, mostly too low, and misses). The 14 free-energy barriers to a layer's decomposition on metals were 51% off, mostly too high, which misses, and is no better than guessing one value for all (rev-vdW-DF2 was 50% off, and misses). The worst was four times too high, in a perfect layer that left its fragments no free site, and 3 more layers gave no value. The 10 chances that a precursor reacts at a collision were 4.2 decades off, too high in 8, which misses, and is no better than guessing one value for all (rev-vdW-DF2 was 4.0 decades off, too high in 8, and misses). About half of those references are our estimates from the dose that saturates a face, whereas the calculation is for its best site. The 12 chances that H₂ or CH₄ reacts at a collision with a metal were 1.6 decades off, too high in 12, which passes (rev-vdW-DF2 was 1.0 decades off, too high in 10, and passes). The 43 full layers' densities were 27% off, which misses. On metals the outcome was right for 42 of 43 molecules that react on heating, and 18 of 27 that leave whole, which misses. Another 5 of its slowest cases hadn't ended. No rate was checked for a precursor of Mo, Ru or Hf, on a native oxide, or for any precursor on a layer. The Si₃N₄ slab isn't in its lowest form. The values here count from the slab as it was prepared, unless they say otherwise.", "definitions": "Energies are electronic ones, in eV, with no zero-point term. A binding energy, a top and a reaction energy count from the surface and the molecule apart, and are negative where they lie lower. A reaction's top is its highest saddle, or what stands in for one, and its products may lie higher still. Its barrier is that top above the whole molecule's bound state, as it's given. No barrier was searched between that state and the gas or a path's start, so the desorption barrier is taken as the binding's size. A reaction's values are those of the site where its path was followed, and its product may lie lower at another. A table of the fastest reaction's rates takes each method's own fastest at each temperature. But on a layer each reaction's way in from the gas was followed too, and gives the top where it's the harder step. A layer's loss counts from the intact layer, with any co-reactant apart. It's that of one of the better-held molecules, so a weaker one may go sooner, and the last ones later. A method that has no value for it is given r²SCAN+rVV10's in the fates. Those and the uptakes are a freshly dosed layer's, before any co-reactant. A star marks what is bound to the surface, and ·H a molecule or ligand that has taken up a hydrogen.", "rates": {"about": "Rates are by transition-state theory, from each named method's energies on r²SCAN+rVV10's structures, with a value for each temperature. The spread is the range of the methods' logarithms. rev-vdW-DF2 and optB88-vdW are close kin, so their agreement shows little. Gases are ideal, with their translation, rigid rotation, symmetry number and spin. Calculated vibrations are r²SCAN+rVV10's harmonic ones, of the whole molecule and of the surface's light atoms that it engages. A small imaginary one counts as real, and any under 50 cm⁻¹ is raised to that. Estimated vibrations come from a rule of ours, which turns a gas's rigid motions into soft vibrations and is fitted to calculated ones, so their prefactors are only typical ones. On 919 calculated states, most of them outside that fit, it misses the free energy's thermal part by 12% on average (about 13-fold in a rate at 280 °C), and by far more with bulky ligands, so it's shifted to match a like calculated state where there is one. For a bulky precursor that is bonded or reacting on an insulator's layer, that shift instead comes from fits of ours to how tightly its structure is held, made on about 4,000 calculated states. With each face left out in turn, they miss those states' thermal part by 5% on average (about threefold in a rate at 250 °C). They're less sure in the most crowded states, and at a top that is no saddle. On a conductor's layer the same fits are used, and are less sure, since they were made on insulators. They're corrected there by half of their mean miss on the clean face, for that precursor or else for others. Every site is taken to cover 0.2 nm², to match the calculated one, to ignore its neighbours and to trap each molecule that strikes it while it's empty. Desorption follows from that by detailed balance. “At once” marks a constant over kT/h, about 10¹³ s⁻¹, where this theory fails and no spread is given. A reaction's rate is how fast an unreacted site is converted for good, if that were its only reaction. A product can fall back until its by-product leaves, or until a further step uses it up, which is assumed to take a second. Only the time that a site spends unreacted is counted, so a rate can exceed that step's. A reaction with no barrier, whose product lies below the bound molecule, is taken straight from the gas, with no wait as that molecule, so its rate is an upper limit. A layer's group that leaves as a molecule counts as lost only once it's in the gas. An H atom that splits off an arriving molecule on a metal is assumed not to return. The rate includes the wait for a molecule, so it can't exceed the collisions, and methods that all reach that limit may still differ on the barrier. Tunnelling, other conformers and a weakly bound molecule's free gliding are left out, so the spread isn't the whole error. These are single steps on an ideal face, and not rates of growth.", "celsius": [150, 250, 350], "pressures_Pa": {"precursor": 10, "inhibitor": 100, "co-reactant": 100}}, "surfaces": {"W(110)": {"is": "bare W(110)", "work_function_eV": {"r²SCAN+rVV10": 4.99}}, "Si₃N₄": {"is": "amorphous Si₃N₄ with 4.3 NH₂ and 4.3 NH per nm²", "note": "This is one patch of 1.2 nm² of one glass, whose sites differ from each other and from other patches'. Its top has tetrahedra that share an edge, which may be unusually reactive.", "its_form_here": "These are the values of another form of the surface, 0.02 eV below the prepared one in r²SCAN+rVV10, to which it relaxed once a molecule was taken off.", "slab's_band_edges_from_the_vacuum_eV": {"r²SCAN+rVV10": {"highest_filled": -4.76, "lowest_empty": -0.85}, "HSE06-D3(BJ)": {"highest_filled": -5.39, "lowest_empty": -0.78}}}}, "precursor_on_the_clean_surfaces": {"W(110)": {"cell": "1.13 nm², 64 atoms before the gas, 3×3 k-points and 510 eV", "whole_molecule": {"held_by": "3 bonds between its N and the face's W", "shortest_distances_Å": {"its N to the face's W": 2.27}, "its_most_stretched_bond": "Si–N, by 9%", "bader_charge_of_the_bound_molecule_e": -0.52, "binding_energy_eV": {"r²SCAN+rVV10": -2.29, "rev-vdW-DF2": -1.9, "optB88-vdW": -1.82, "spread": "0.47 eV (21%)"}, "vibrations": "calculated", "desorption": {"log10_prefactor_per_second_at_250_C": 21.7, "log10_rate_constant_per_second": {"r²SCAN+rVV10": [-4.9, 0.2, 3.6], "rev-vdW-DF2": [-0.2, 4.0, 6.8], "optB88-vdW": [0.7, 4.8, 7.4], "spread": [5.6, 4.6, 3.8]}}}, "fastest_reaction_by_r²SCAN+rVV10_at_250_C": {"equation": "SiH(NMe₂)₃ → Si(NMe₂)₃* + H*", "doubts": ["Some of these results are doubtful; see the notes after them."], "sort": "scission of its Si–H bond", "bader_charge_of_the_gas's_atoms_at_its_end_e": -0.89, "reaction_energy_eV": {"r²SCAN+rVV10": -3.76, "rev-vdW-DF2": -3.26, "optB88-vdW": -3.15, "spread": "0.61 eV (16%)"}, "vibrations": "calculated", "notes_on_the_results": {"doubts": ["No barrier was found on the path to its product, so its rate is an upper limit."]}}, "log10_rate_of_the_fastest_reaction_per_site_per_second": {"r²SCAN+rVV10": [4.3, 4.3, 4.2], "rev-vdW-DF2": [4.3, 4.3, 4.2], "optB88-vdW": [4.3, 4.3, 4.2], "spread": [0.0, 0.0, 0.0]}, "other_reactions": [{"equation": "SiH(NMe₂)₃ → SiH(NMe₂)₂* + NMe₂*", "r²SCAN+rVV10": {"top_eV": -2.09, "reaction_energy_eV": -3.45}}]}, "Si₃N₄": {"cell": "1.16 nm², 105 atoms before the gas, 1×1 k-points and 510 eV", "whole_molecule": {"held_by": "1 hydrogen bond between its N and the face's H", "shortest_distances_Å": {"its N to the face's H": 2.37}, "bader_charge_of_the_bound_molecule_e": -0.01, "binding_energy_eV": {"r²SCAN+rVV10": -0.8, "rev-vdW-DF2": -0.71, "optB88-vdW": -1.0, "HSE06-D3(BJ)": -0.93, "ωB97M-V": -0.93, "spread": "0.29 eV (36%)"}, "vibrations": "calculated", "desorption": {"log10_prefactor_per_second_at_250_C": 18.2, "log10_rate_constant_per_second": {"r²SCAN+rVV10": [10.1, 11.7, 12.7], "rev-vdW-DF2": [11.1, 12.5, "at once"], "optB88-vdW": [7.7, 9.7, 11.1], "HSE06-D3(BJ)": [8.6, 10.4, 11.6], "ωB97M-V": [8.6, 10.4, 11.7], "spread": [3.4, 2.8, null]}}}, "fastest_reaction_by_r²SCAN+rVV10_at_250_C": {"equation": "N–H* + SiH(NMe₂)₃ → N–SiH(NMe₂)₂* + HNMe₂", "sort": "exchange of its NMe₂ with the face's N–H", "lengths_at_its_top_Å": {"N–H, parting": 1.37, "H–N, forming": 1.22, "Si–N, forming": 2.29}, "barrier_eV": {"r²SCAN+rVV10": 1.28, "rev-vdW-DF2": 1.21, "optB88-vdW": 1.3, "HSE06-D3(BJ)": 1.32, "ωB97M-V": 1.42, "spread": "0.21 eV (16%)"}, "top_eV": {"r²SCAN+rVV10": 0.48, "rev-vdW-DF2": 0.5, "optB88-vdW": 0.3, "HSE06-D3(BJ)": 0.4, "ωB97M-V": 0.49, "spread": "0.20 eV (42%)"}, "reaction_energy_with_the_by_product_in_the_gas_eV": {"r²SCAN+rVV10": -0.7, "rev-vdW-DF2": -0.65, "optB88-vdW": -0.8, "HSE06-D3(BJ)": -0.9, "ωB97M-V": -0.8, "spread": "0.25 eV (36%)"}, "desorption_barrier_of_the_by_product_eV": {"r²SCAN+rVV10": 0.17, "rev-vdW-DF2": 0.13, "optB88-vdW": 0.23, "HSE06-D3(BJ)": 0.16, "ωB97M-V": 0.16, "spread": "0.10 eV (59%)"}, "vibrations": "calculated", "log10_prefactor_per_second_at_250_C": 11.5}, "log10_rate_of_the_fastest_reaction_per_site_per_second": {"r²SCAN+rVV10": [-8.4, -7.3, -6.5], "rev-vdW-DF2": [-8.6, -7.5, -6.7], "optB88-vdW": [-6.3, -5.6, -5.1], "HSE06-D3(BJ)": [-7.4, -6.5, -5.9], "ωB97M-V": [-8.6, -7.4, -6.6], "spread": [2.3, 1.9, 1.6]}, "other_reactions": [{"equation": "N–H* + SiH(NMe₂)₃ → N–Si(NMe₂)₃* + H₂", "r²SCAN+rVV10": {"top_eV": 1.04, "reaction_energy_with_the_by_product_in_the_gas_eV": -1.17}}]}}, "inhibitor_on_the_clean_surfaces": {"W(110)": {"cell": "1.13 nm², 64 atoms before the gas, 3×3 k-points and 510 eV", "whole_molecule": {"held_by": "10 bonds between its C and the face's W and 1 bond between its N and the face's W", "shortest_distances_Å": {"its C to the face's W": 2.19, "its N to the face's W": 2.28}, "its_most_stretched_bond": "C–C, by 6%", "bader_charge_of_the_bound_molecule_e": -1.12, "binding_energy_eV": {"r²SCAN+rVV10": -3.68, "rev-vdW-DF2": -3.2, "optB88-vdW": -2.91, "spread": "0.77 eV (21%)"}, "vibrations": "calculated", "desorption": {"log10_prefactor_per_second_at_250_C": 19.5, "log10_rate_constant_per_second": {"r²SCAN+rVV10": [-24.6, -16.1, -10.4], "rev-vdW-DF2": [-18.8, -11.5, -6.5], "optB88-vdW": [-15.3, -8.7, -4.2], "spread": [9.3, 7.4, 6.2]}}}, "fastest_reaction_by_r²SCAN+rVV10_at_250_C": {"equation": "aniline → NHPh* + H*, by N–H scission", "doubts": ["Some of these results are doubtful; see the notes after them."], "sort": "scission of its N–H bond", "lengths_at_its_top_Å": {"N–H, parting": 1.38}, "bader_charge_of_the_gas's_atoms_at_its_end_e": -1.82, "barrier_eV": {"r²SCAN+rVV10": 0.92, "rev-vdW-DF2": 0.89, "optB88-vdW": 0.91, "spread": "0.03 eV (3%)"}, "top_eV": {"r²SCAN+rVV10": -2.77, "rev-vdW-DF2": -2.31, "optB88-vdW": -2.0, "spread": "0.77 eV (28%)"}, "vibrations": "calculated", "log10_prefactor_per_second_at_250_C": 13.5, "notes_on_the_results": {"doubts": ["By r²SCAN+rVV10 at 250 °C its H could return within a second, so its rate holds only if that H is carried off.", "Its reaction energy is that of a lower form of the product, to which no way was calculated."]}}, "log10_rate_of_the_fastest_reaction_per_site_per_second": {"r²SCAN+rVV10": [4.4, 5.3, 5.3], "rev-vdW-DF2": [4.8, 5.3, 5.3], "optB88-vdW": [4.5, 5.3, 5.3], "spread": [0.4, 0.0, 0.0]}, "other_reactions": [{"equation": "aniline → C₆H₆N* + H*, by C–H scission", "r²SCAN+rVV10": {"top_eV": -2.75}}]}, "Si₃N₄": {"cell": "1.16 nm², 105 atoms before the gas, 1×1 k-points and 510 eV", "whole_molecule": {"held_by": "1 hydrogen bond between its H and the face's N", "shortest_distances_Å": {"its H to the face's N": 2.11}, "bader_charge_of_the_bound_molecule_e": -0.02, "binding_energy_eV": {"r²SCAN+rVV10": -0.89, "rev-vdW-DF2": -0.82, "optB88-vdW": -0.97, "HSE06-D3(BJ)": -0.98, "ωB97M-V": -0.91, "spread": "0.16 eV (18%)"}, "vibrations": "calculated", "desorption": {"log10_prefactor_per_second_at_250_C": 17.1, "log10_rate_constant_per_second": {"r²SCAN+rVV10": [7.8, 9.6, 10.8], "rev-vdW-DF2": [8.7, 10.3, 11.4], "optB88-vdW": [6.8, 8.8, 10.1], "HSE06-D3(BJ)": [6.8, 8.8, 10.1], "ωB97M-V": [7.6, 9.4, 10.7], "spread": [1.9, 1.5, 1.3]}}}, "fastest_reaction_by_r²SCAN+rVV10_at_250_C": {"equation": "aniline → NHPh* + H*, by N–H scission, opening one of the face's Si–N bonds", "sort": "scission of its N–H bond", "lengths_at_its_top_Å": {"N–H, parting": 1.36, "N–Si, parting": 1.89, "H–N, forming": 1.26, "N–Si, forming": 2.05}, "bader_charge_of_the_gas's_atoms_at_its_end_e": -0.46, "barrier_eV": {"r²SCAN+rVV10": 1.58, "rev-vdW-DF2": 1.53, "optB88-vdW": 1.59, "HSE06-D3(BJ)": 1.59, "ωB97M-V": 1.71, "spread": "0.18 eV (11%)"}, "top_eV": {"r²SCAN+rVV10": 0.69, "rev-vdW-DF2": 0.71, "optB88-vdW": 0.62, "HSE06-D3(BJ)": 0.61, "ωB97M-V": 0.8, "spread": "0.19 eV (28%)"}, "vibrations": "calculated", "log10_prefactor_per_second_at_250_C": 11.9}, "log10_rate_of_the_fastest_reaction_per_site_per_second": {"r²SCAN+rVV10": [-8.0, -6.9, -7.6], "rev-vdW-DF2": [-8.3, -7.6, -8.0], "optB88-vdW": [-7.1, -6.1, -6.9], "HSE06-D3(BJ)": [-7.1, -6.0, -6.8], "ωB97M-V": [-9.3, -7.6, -7.5], "spread": [2.2, 1.6, 1.2]}, "other_reactions": [{"equation": "NH₂* + aniline → NHPh* + NH₃", "r²SCAN+rVV10": {"top_eV": 0.96, "reaction_energy_with_the_by_product_in_the_gas_eV": -0.27}}]}}, "inhibitor_layers": {"W(110)": {"form": "a layer of C₆H₆N from aniline, held by N–W and C–W bonds (aniline → C₆H₆N* + ½ H₂)", "molecules_in_the_cell": 4, "molecules_per_nm2": 2.7, "height_Å": 3.5, "bonds_to_the_face": {"N–W": {"for_each_molecule": 2.0, "mean_Å": 2.21}, "C–W": {"for_each_molecule": 6.0, "mean_Å": 2.4}}, "share_of_the_face_hidden_from_above": 0.9, "widest_opening_from_above_Å": 1.9, "widest_opening_with_one_missing_Å": 4.2, "energy_of_adding_the_first_eV": {"r²SCAN+rVV10": -3.16, "rev-vdW-DF2": -2.84, "optB88-vdW": -2.62, "spread": "0.54 eV (17%)"}, "loss_by_H₂O": {"equation": "C₆H₆N* + H₂O → aniline + OH*", "doubts": ["Some of these results are doubtful; see the notes after them."], "note": "In r²SCAN+rVV10 its top is crossed far faster than this, and the rate is set by the escape of what leaves.", "vibrations": "calculated", "notes_on_the_results": {"doubts": ["The layer is crowded, in that its weakest molecule gains 1.6 eV less than a lone one in r²SCAN+rVV10. Any one molecule's loss can relieve that, so a fast loss may only thin the layer."]}}}, "Si₃N₄": {"no_layer": "No layer was built, since by r²SCAN+rVV10 the whole molecule leaves within a second even at 100 °C, and no reaction that was found would leave a lasting product within an hour at 1 kPa and up to 400 °C."}}, "precursor_on_a_full_layer": {"W(110)": {"cell": "1.48 nm², with 136 atoms in the slab and its layer, 2×2 k-points and a cutoff of 510 eV", "not_searched": ["The products of scission of its Si–NMe₂ bond didn't keep their bonds as DFT relaxed them."], "whole_molecule": {"held_by": "no bond or hydrogen bond, going by distances", "shortest_distances_Å": {"its Si to an inhibitor's H": 2.94}, "height_of_its_Si_above_the_undisturbed_layer's_highest_heavy_atom_Å": 0.6, "bader_charge_of_the_bound_molecule_e": 0.0, "binding_energy_eV": {"r²SCAN+rVV10": -0.84, "rev-vdW-DF2": -0.73, "optB88-vdW": -0.99, "spread": "0.26 eV (31%)"}, "vibrations": "estimated", "desorption": {"log10_prefactor_per_second_at_250_C": 18.3, "log10_rate_constant_per_second": {"r²SCAN+rVV10": [9.6, 11.3, 12.4], "rev-vdW-DF2": [11.0, 12.4, "at once"], "optB88-vdW": [7.8, 9.9, 11.2], "spread": [3.2, 2.5, null]}}}, "fastest_reaction_by_r²SCAN+rVV10_at_250_C": {"equation": "SiH(NMe₂)₃ → Si(NMe₂)₃* + H*", "sort": "scission of its Si–H bond", "lengths_at_its_top_Å": {"Si–H, parting": 2.34}, "barrier_eV": {"r²SCAN+rVV10": 1.69, "rev-vdW-DF2": 1.69, "optB88-vdW": 1.81, "spread": "0.12 eV (7%)"}, "top_eV": {"r²SCAN+rVV10": 0.85, "rev-vdW-DF2": 0.96, "optB88-vdW": 0.81, "spread": "0.15 eV (18%)"}, "reaction_energy_eV": {"r²SCAN+rVV10": -1.09, "rev-vdW-DF2": -0.79, "optB88-vdW": -0.94, "spread": "0.30 eV (28%)"}, "vibrations": "estimated", "log10_prefactor_per_second_at_250_C": 11.0}, "log10_rate_of_the_fastest_reaction_per_site_per_second": {"r²SCAN+rVV10": [-13.9, -11.9, -10.5], "rev-vdW-DF2": [-15.4, -13.1, -11.5], "optB88-vdW": [-13.6, -11.6, -10.3], "spread": [1.8, 1.5, 1.2]}, "other_reactions": [{"equation": "[C₆H₅N]H* + SiH(NMe₂)₃ → [C₆H₅N]SiH(NMe₂)₂* + HNMe₂, where the inhibitor's group is in square brackets", "r²SCAN+rVV10": {"top_eV": 1.17, "reaction_energy_with_the_by_product_in_the_gas_eV": 0.11}}]}}, "precursor_on_a_layer_with_one_molecule_missing": {"W(110)": {"cell": "1.48 nm², with 123 atoms in the slab and its layer, 2×2 k-points and a cutoff of 510 eV", "not_searched": ["No further reaction was searched, since in the learned potential the precursor reacts freely with the face itself."], "whole_molecule": {"held_by": "hydrogen bonding of its N to an inhibitor's H", "shortest_distances_Å": {"its N to an inhibitor's H": 2.29}, "height_of_its_Si_above_the_undisturbed_layer's_highest_heavy_atom_Å": 1.5, "bader_charge_of_the_bound_molecule_e": -0.05, "binding_energy_eV": {"r²SCAN+rVV10": -1.11, "rev-vdW-DF2": -0.93, "optB88-vdW": -1.18, "spread": "0.25 eV (23%)"}, "vibrations": "estimated", "desorption": {"log10_prefactor_per_second_at_250_C": 18.3, "log10_rate_constant_per_second": {"r²SCAN+rVV10": [6.5, 8.7, 10.3], "rev-vdW-DF2": [8.5, 10.4, 11.7], "optB88-vdW": [5.6, 8.1, 9.7], "spread": [2.9, 2.3, 2.0]}}}, "fastest_reaction_by_r²SCAN+rVV10_at_250_C": {"equation": "SiH(NMe₂)₃ → Si(NMe₂)₃* + H*", "doubts": ["Some of these results are doubtful; see the notes after them."], "sort": "scission of its Si–H bond", "lengths_at_its_top_Å": {"Si–H, parting": 1.69}, "barrier_eV": {"r²SCAN+rVV10": 0.47, "rev-vdW-DF2": 0.57, "optB88-vdW": 0.69, "spread": "0.22 eV (47%)"}, "top_eV": {"r²SCAN+rVV10": -0.64, "rev-vdW-DF2": -0.36, "optB88-vdW": -0.49, "spread": "0.28 eV (44%)"}, "reaction_energy_eV": {"r²SCAN+rVV10": -1.05, "rev-vdW-DF2": -0.77, "optB88-vdW": -0.87, "spread": "0.28 eV (27%)"}, "vibrations": "estimated", "log10_prefactor_per_second_at_250_C": 10.4, "notes_on_the_results": {"doubts": ["By r²SCAN+rVV10 at 250 °C its H could return within a second, so its rate holds only if that H is carried off."]}}, "log10_rate_of_the_fastest_reaction_per_site_per_second": {"r²SCAN+rVV10": [3.1, 1.7, 0.9], "rev-vdW-DF2": [-0.2, -0.9, -1.4], "optB88-vdW": [1.3, 0.3, -0.4], "spread": [3.3, 2.6, 2.3]}}}, "comparison": {"about": "These are calculated steps on ideal slabs, and no forecast of whether or where a film grows, even where the methods agree. A rule that we built on such steps called 22 of 50 published cases of selective deposition rightly (44%), where always saying “no selectivity” gets 25. What follows comes from the same states as the rates above. The precursor's uptake is how often an empty site gains it for at least a second. Where the bound molecule stays that long, every collision is assumed to count, less any that a calculated saddle before that state turns back. Otherwise it's the collisions times the chance of its likeliest reaction that leaves its central atom there. It has a range where a product can fall back or carry that atom off, or where the whole molecule, if it ignored its neighbours, would fill most sites but leaves within a second, as the further step that uses that state up takes a second or no time. Where r²SCAN+rVV10 has a by-product leave within that second, its calculated exit is the further step, and gives no range. By our own criterion the inhibitor stays where a lone molecule takes the layer's form within 100 s at 100 Pa, and then can't return to the gas within a second. A form that loses an H to a metal, or an acidic one to a bare metallic nitride's N or a metal's adsorbed O (whose hop to the metal is assumed), stays instead unless it's over 0.2 eV uphill in free energy, with that H adsorbed or gone as H₂ at 0.1 Pa, and always where we lack the H's energy. The layer is then taken to be complete, unless heat removes one of its molecules, or takes one over the top of a scission on a metal (other than a β hydrogen's), within a second, which may only thin it, and the precursor then has no rate. Nor has it where a form that wouldn't last crosses such a top, or loses one of two fragments other than H, sooner than it returns to the gas. Otherwise, where no form stays the surface is taken to be clean, though a few molecules may still break there, and where only another form does, whose layer wasn't calculated, the precursor has no rate. A layer is full by our own cut-off on what a further molecule gains, and a missing molecule's site is as it was before the inhibitor came. Further bonds, cross-links and reactions of a molecule's leftover ligands are left out, and only a few sorts of loss were searched. A form that has given off a by-product is assumed not to return, though on a hydroxylated oxide it might, by taking a neighbouring OH's proton.", "the_inhibitor's_fate": {"W(110)": {"note": "These leave out its decomposition, which has no calculated rate.", "r²SCAN+rVV10": ["stays unless it decomposes", "stays unless it decomposes", "stays unless it decomposes"], "rev-vdW-DF2": ["stays unless it decomposes", "stays unless it decomposes", "stays unless it decomposes"], "optB88-vdW": ["stays unless it decomposes", "stays unless it decomposes", "stays unless it decomposes"]}, "Si₃N₄": {"r²SCAN+rVV10": ["reacts too slowly to stay", "reacts too slowly to stay", "reacts too slowly to stay"], "rev-vdW-DF2": ["reacts too slowly to stay", "reacts too slowly to stay", "reacts too slowly to stay"], "optB88-vdW": ["reacts too slowly to stay", "reacts too slowly to stay", "reacts too slowly to stay"], "HSE06-D3(BJ)": ["reacts too slowly to stay", "reacts too slowly to stay", "reacts too slowly to stay"], "ωB97M-V": ["reacts too slowly to stay", "reacts too slowly to stay", "reacts too slowly to stay"]}}, "log10_of_the_precursor's_uptake_on_W(110)_over_that_on_Si₃N₄": {"without the inhibitor": {"r²SCAN+rVV10": [12.7, 11.6, 10.8], "rev-vdW-DF2": [12.9, 11.7, 10.9], "optB88-vdW": [10.6, 9.9, 9.3], "spread": [2.3, 1.8, 1.6]}}, "at_250_C": {"the inhibitor": "By r²SCAN+rVV10, on W(110) the inhibitor stays unless it decomposes, and on Si₃N₄ it reacts too slowly to stay. On W(110) no rate is given for the layer's loss by heat.", "without the inhibitor": "By r²SCAN+rVV10, on W(110) the precursor is taken up by reacting (SiH(NMe₂)₃ → Si(NMe₂)₃* + H*), at about 10^4 s⁻¹. On W(110) DFT didn't search for a barrier on the way to that path's start, so the rate may be too high. On Si₃N₄ the precursor is taken up by reacting (N–H* + SiH(NMe₂)₃ → N–SiH(NMe₂)₂* + HNMe₂), at about 10^-7 s⁻¹. Its calculated uptake is at least tenfold faster on W(110) by all 3 methods."}}, "run_times": {"about": "Measured hours of all the calculations that this pair draws on, most of which other records share. A card is a GPU.", "programs": ["dft", "dft", "PET-MAD-S 1.6.0", "simple-dftd3 1.7"], "r²SCAN+rVV10": {"core_hours": 950.37}, "rev-vdW-DF2": {"core_hours": 127.74}, "optB88-vdW": {"core_hours": 133.84}, "HSE06-D3(BJ)": {"core_hours": 19.83, "card_hours": 0.05}, "ωB97M-V": {"core_hours": 27.56, "card_hours": 0.08}, "searches, and other runs": {"core_hours": 467.04, "card_hours": 0.26}}}